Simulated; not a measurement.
{"formula": "Zn3In2S6", "space_group": "P3m1", "property": "a U for most anions' p and metals' d shells, and the gap", "method": {"name": "ACBN0, starting from the crystal as relaxed in r²SCAN+rVV10", "program": "Octopus 16.4; Quantum ESPRESSO 7.5", "run_in": "PBEsol+U by ACBN0", "as_run": ["Octopus calculated a U, less its J, for each shell below, from its own orbitals and occupations by ACBN0, self-consistently in PBEsol, without spin or spin–orbit coupling and with no atom moved."], "by_quantity": ["band gap: PBEsol with ACBN0's U's"], "in_general": "ACBN0 gives most anions' p shells and most metals' filled or filling d shells a U, from their Hartree–Fock energy, self-consistently in PBEsol without spin–orbit coupling. Its orbitals aren't orthogonalised, which can change gaps by 1 eV. A magnet starts from its ground state's order, and its orbitals' states aren't searched. On 67 crystals, four magnetic, our tests missed measured gaps by 0.5 eV on average, and by up to 2.4. Octopus calculates the U's and the bands, and Quantum ESPRESSO checks the gap with the same U's. Our own scripts read the gaps from them."}, "notes": ["Octopus calculated a U, less its J, for each shell below, from its own orbitals and occupations by ACBN0, self-consistently in PBEsol, without spin or spin–orbit coupling and with no atom moved.", "The band edges were sought on the k-mesh, and at the ground state's own edges and nearest valleys."], "values": {"band_gap_by_ACBN0_in_eV": 0.53, "mean_U_of_the_most_electronegative_anion's_p_shell_by_ACBN0_in_eV": 4.4}, "structure": {"cell": {"a": 3.859, "c": 18.157}, "sites": [["Zn", "1a", 0, 0, 0], ["Zn", "1a", 0, 0, 0.4221], ["Zn", "1b", "1/3", "2/3", 0.5892], ["In", "1b", "1/3", "2/3", 0.1845], ["In", "1c", "2/3", "1/3", 0.7957], ["S", "1a", 0, 0, 0.2401], ["S", "1a", 0, 0, 0.556], ["S", "1a", 0, 0, 0.8764], ["S", "1b", "1/3", "2/3", 0.0461], ["S", "1b", "1/3", "2/3", 0.3847], ["S", "1b", "1/3", "2/3", 0.7232]], "relaxed_in": "r²SCAN+rVV10", "starting_structure": "a calculated one from the Materials Project"}, "notes_on_the_results": {"notes": ["Hubbard U: In1 4d 15.92, In2 4d 16.00, Zn1 3d 10.60, Zn2 3d 13.76, Zn3 3d 11.81, S1 3p 4.50, S2 3p 4.23, S3 3p 4.58, S4 3p 4.50, S5 3p 4.17 and S6 3p 4.57 eV. No other shell gets one. A state counts towards a U by its share on that shell, so the U is smaller, often by half, where the shell's band mixes with another.", "Band gap: those U's give 0.53 eV (Quantum ESPRESSO, which checks it, gives 0.55 eV). It is direct. In plain PBEsol, on the same structure, the gap is 0.08 eV."]}, "run_times": {"this_calculation": ["Octopus, PBEsol ACBN0 self-consistent DFT+U ground state with a second run without U (11 atoms, 32 k-points, 24×24×108 real-space grid): 26 min on 16 vCPUs (AMD EPYC)."]}}